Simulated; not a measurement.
{"formula": "BaBiSe3", "space_group": "P2_12_12_1", "property": "refractive index and optical absorption", "method": {"name": "r²SCAN with spin–orbit coupling, by independent particles, with the shift that would give HSE06's gap without the coupling, and without excitons, local fields or phonons", "program": "dft", "known_error": "In our tests it missed 15 measured gaps of compounds of Tl, Pb or Bi by 0.4 eV on average, mostly too low, and eight refractive indices were 4% too high."}, "notes": ["Each transition is smeared by 0.1 eV, which limits how well an onset is placed.", "Local fields, which are strong in a molecule or a molecular ion, would lower the index most along its bonds, and can halve the birefringence.", "The remaining notes are on the crystal's structure and ground state.", "Without spin–orbit coupling, the gap in r²SCAN+rVV10 of a compound of Pb, Bi or Po can be far wider than the real one, as it is in PbTe and Bi₂Te₃.", "With spin–orbit coupling a gap in r²SCAN+rVV10 is usually too narrow, so it needn't be nearer the real one than the gap without."], "caution": "The crystal's structure or ground state is in some doubt; see the notes after the results.", "structure": {"cell": {"a": 4.407, "b": 16.192, "c": 16.977}, "sites": [["Ba", "4a", 0.2421, 0.0368, 0.3316], ["Ba", "4a", 0.2152, 0.8927, 0.0913], ["Bi", "4a", 0.2408, 0.7173, 0.7044], ["Bi", "4a", 0.249, 0.6286, 0.4692], ["Se", "4a", 0.1553, 0.7652, 0.9338], ["Se", "4a", 0.1631, 0.2923, 0.6851], ["Se", "4a", 0.2018, 0.1775, 0.9047], ["Se", "4a", 0.223, 0.0997, 0.134], ["Se", "4a", 0.2338, 0.5266, 0.0274], ["Se", "4a", 0.232, 0.5657, 0.7717]], "relaxed_in": "r²SCAN+rVV10", "starting_structure": "a measured one from the Crystallography Open Database"}, "values": {"refractive_index_at_long_wavelengths": 3.36, "electronic_permittivity": 11.3, "refractive_index_at_589_nm": 3.37, "refractive_index_at_589_nm_by_polarisation": {"along a": 3.52, "along b": 3.34, "along c": 3.35}, "birefringence_at_long_wavelengths": 0.579, "birefringence_at_589_nm": 0.182, "abbe_number": null, "onset_of_direct_absorption_at_1_per_μm_eV": 1.21, "onset_above_band_gap_eV": 0.34, "onset_of_direct_absorption_at_10_per_μm_eV": 1.57, "direct_absorption_at_589_nm_per_μm": 28, "efficiency_of_an_ideal_solar_cell_0.5_μm_thick_by_direct_absorption_percent": 20.8}, "ground_state": {"method": "r²SCAN+rVV10", "program": "dft", "energy_above_hull_meV_per_atom": 0, "magnetic_order": "none"}, "notes_on_the_results": {"notes": ["Every transition is moved up by 0.29 eV, which without the coupling would make the least direct gap 1.52 eV, as in HSE06. The coupling narrows r²SCAN's least direct gap by 0.34 eV, to 0.89 eV, which the shift makes 1.18 eV. It narrows r²SCAN's band gap by 0.33 eV, and the same change turns the 1.20 eV in HSE06 into 0.87 eV.", "The polarisations' onsets lie close together: their spread, from where one reaches 1 per μm to where all do, is 0.04 eV.", "Up to 8 eV, the mean ε₂, smoothed by 0.1 eV, has peaks of 11 at 1.8 eV and 11 at 2.7 eV.", "Light of 589 nm lies above the direct gap, so the index there is the real part of a complex one, which we haven't tested and which can change fast with the wavelength. The mean index doesn't rise from 656 nm to 486, where it is 3.66 and 3.51, so it has no Abbe number.", "Sunlight (AM1.5G) offers 52.1 mA/cm² above the band gap of 0.87 eV, of which a film 500 nm thick on a mirror, with no reflection at its front, absorbs 39.1 by direct transitions. With only the radiative loss of a perfect absorber with that gap, a film's efficiency would be 20.8%.", "Without the coupling, by the same functional and shift, absorption would reach 1 per μm at 1.60 eV, which is 0.40 eV above its band gap of 1.20 eV; at 589 nm the absorption would be 27 per μm and the index 3.72; a film's efficiency would be 21.7%.", "The remaining notes are on the crystal's structure and ground state.", "The ground state's band edges weren't searched for again with spin–orbit coupling, so its gap with that may be too wide."]}, "run_times": {"this_property": ["r²SCAN single point (40 atoms, 8 k-points): 53 s on 4 vCPUs (AMD EPYC).", "r²SCAN single point (40 atoms, 40 k-points): 45 s on 16 vCPUs (AMD EPYC).", "r²SCAN single point with band energies, 2 runs (40 atoms, 24 k-points): 69 s (bands at 19 k-points) and 1.7 min (bands at 59 k-points) on 16 vCPUs (AMD EPYC).", "HSE06 single point with band energies (40 atoms, 4 k-points, bands at 9 k-points): 2.1 min on 32 vCPUs (AMD EPYC).", "r²SCAN+SOC single point with band energies (40 atoms, 12 k-points, with a search for the band edges over many further k-points): 5.0 min on 16 vCPUs (AMD EPYC).", "r²SCAN+SOC single point with independent-particle optics (40 atoms, 24 k-points, 192-point k-mesh for the optics, 1,086 bands): 60 min on 16 vCPUs (AMD EPYC).", "r²SCAN single point with independent-particle optics, 2 runs (40 atoms, 543 bands): 4.2 min (32 k-points, k·p interpolation between the k-points) and 7.6 min (24 k-points, 192-point k-mesh for the optics) on 16 vCPUs (AMD EPYC).", "Together these used 23 vCPU-hours."]}}